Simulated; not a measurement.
{"formula": "CaZn2N2", "space_group": "P-3m1", "property": "relaxed structure and formation energy", "method": {"name": "r²SCAN", "program": "dft", "known_error": "On compounds other than oxides and halides in our tests, it missed measured formation enthalpies by 0.06 eV per atom and volumes by 1.6% on average. Its competing phases and elements may have used any of our builds. Put on one zero, their energies agreed within 0.13 meV per atom in nine of ten, but about one magnetic run in fifty ended in another state."}, "notes": ["A learned potential took the relaxation's first steps, and DFT finished it. No distortion of lower symmetry was looked for, except any that an order of spins or orbitals brings, so the crystal may be unstable against one.", "The hull is built from a list of measured and predicted phases of these elements, in the same method. Most of those were relaxed by a learned potential and then loosely by DFT, which in a few left the potential's cell as it was.", "The formation energy is relative to fcc Ca, hcp Zn and N₂ molecules.", "Our list of phases has no other structure of this formula, so none was compared.", "The relaxed crystal is itself among the listed phases, one from the Materials Project.", "The gap in r²SCAN is typically 20 to 30% too narrow, by our tests."], "structure": {"cell": {"a": 3.44, "c": 5.977}, "sites": [["Ca", "1a", 0, 0, 0], ["Zn", "2d", "1/3", "2/3", 0.3617], ["N", "2d", "1/3", "2/3", 0.7387]], "relaxed_in": "r²SCAN", "before_relaxation": {"source": "a calculated one from the Materials Project", "space_group": "P-3m1", "cell": {"a": 3.446, "c": 5.99}, "sites": [["Ca", "1a", 0, 0, 0], ["Zn", "2d", "1/3", "2/3", 0.362], ["N", "2d", "1/3", "2/3", 0.7384]]}}, "values": {"formation_energy_eV_per_atom": -0.546, "energy_above_hull_meV_per_atom": 0, "cohesive_energy_eV_per_atom": 3.47, "band_gap_eV": 1.13, "gap_is_direct": true, "least_direct_gap_eV": 1.13, "density_g_per_cm3": 5.39, "volume_Å3_per_atom": 12.25, "magnetic_order": "none", "dimensions_of_bonding": 3, "is_polar": false, "nearest_neighbours_Å": {"Zn–N": 2.08, "Ca–N": 2.53}, "neighbours": {"Ca": "6 N at 2.53 Å and 6 Zn at 2.94 Å [CaN₆ octahedron, angles 86 to 94°]", "Zn": "4 N (3 at 2.08 and 1 at 2.25 Å), 3 Zn at 2.58 Å and 3 Ca at 2.94 Å [ZnN₄ tetrahedron]", "N": "4 Zn (3 at 2.08 and 1 at 2.25 Å) and 3 Ca at 2.53 Å"}, "shortest_distances_of_other_pairs_Å": {"Ca–Ca": 3.44}, "lowest_mixture_of_other_formulas": [{"formula": "Ca2ZnN2", "space_group": "I4/mmm", "share_of_atoms": 0.439, "formation_energy_eV_per_atom": -0.869, "structure_is_from": "the Materials Project"}, {"formula": "Ca4Zn51", "space_group": "R-3", "share_of_atoms": 0.337, "formation_energy_eV_per_atom": -0.196, "structure_is_from": "the Materials Project"}, {"formula": "N2", "space_group": "Pa-3", "share_of_atoms": 0.225, "formation_energy_eV_per_atom": -0.016, "structure_is_from": "the Materials Project"}], "energy_above_that_mixture_meV_per_atom": -95}, "measured": ["Measured: band gap 1.9 eV (crystalline CaZn2N2, powder, 300 K, optical absorption)."], "notes_on_the_results": {"notes": ["Through its 6 N, Ca shares edges with 6 Ca and 6 Zn, and corners with 12 Zn. Through its 4 N, Zn shares edges with 3 Ca and 3 Zn, and corners with 6 Ca and 6 Zn (Zn–N–Zn 112°).", "No moments survive from a start with parallel spins.", "The band gap is direct, at Γ."]}, "run_times": {"relaxation_and_ground_state": ["r²SCAN single point, 2 runs (5 atoms): 5 s (196 k-points, spin-polarised) and 5 s (847 k-points) on 4 vCPUs (AMD EPYC).", "r²SCAN relaxation (5 atoms, 196 k-points, 5 steps): 7 s on 4 vCPUs (AMD EPYC).", "r²SCAN single point with band energies, 2 runs (5 atoms, 196 k-points): 6 s (bands at 3 k-points) and 8 s (bands at 131 k-points) on 4 vCPUs (AMD EPYC).", "Together these used 2.1 vCPU-minutes."]}}